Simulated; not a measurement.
{"formula": "MgTiMoO6", "space_group": "P4_2nm", "property": "lattice thermal conductivity", "of": {"temperature_K": 300}, "method": {"name": "harmonic phonons by finite displacements in r²SCAN", "program": "Our DFT code for the forces and phonopy 4.13 for the interpolation, with our own scripts for the force constants and sums", "known_error": "In our tests of r²SCAN, 11 of 136 crystals with a measured structure had an imaginary mode, and in 7 crystals whose lowest mode was at 20i to 73i cm⁻¹, VASP's lay within 9 cm⁻¹ of it."}, "notes": ["The remaining notes are on the crystal's structure and ground state.", "The gap in r²SCAN is typically 20 to 30% too narrow, by our tests."], "caution": "Some of these results are doubtful; see the notes after them.", "values": {"conductivity_W_per_m_K": null}, "structure": {"cell": {"a": 4.651, "c": 8.913}, "sites": [["Mg", "2a", 0, 0, 0], ["Ti", "2a", 0, 0, 0.3303], ["Mo", "2a", 0, 0, 0.6665], ["O", "4c", 0.1876, 0.1876, 0.5017], ["O", "4c", 0.2017, 0.2017, 0.8175], ["O", "4c", 0.2065, 0.2065, 0.1747]], "relaxed_in": "r²SCAN", "starting_structure": "a calculated one from the Alexandria database"}, "ground_state": {"method": "r²SCAN", "program": "our DFT code", "energy_above_hull_meV_per_atom": 78, "magnetic_order": "none"}, "notes_on_the_results": {"notes": ["No conductivity was calculated, since the Boltzmann equation needs every phonon to be real.", "There are imaginary modes at 6 of the 6 wavevectors that were calculated. The lowest calculated mode is 187i cm⁻¹ at Z. It has 44% of its kinetic energy on Ti, 30% on Mo and 26% on O, and moves the atoms mostly perpendicular to c. Ti moves furthest. So the crystal would distort at 0 K, unless zero-point motion prevents it. Heat can make such a structure stable, which harmonic phonons can't show."]}, "run_times": {"this_property": ["Our DFT code, r²SCAN single point (18 atoms, 128 k-points): 41 s on 4 vCPUs (Intel Xeon).", "Our DFT code, r²SCAN single point, 73 runs: from 8 s (18 atoms, 128 k-points) to 68 s (36 atoms, 64 k-points) on 16 vCPUs, summing to 42 min.", "Our DFT code, r²SCAN DFPT permittivity and Born charges with their ground state (18 atoms, 72 k-points, further k-points of its own for the field's response): 20 s on 16 vCPUs (Intel Xeon).", "phonopy, phonon spectrum and thermal properties from given force constants (18 atoms): 3 s on 4 vCPUs (AMD EPYC).", "phonopy, phonon density of states from given force constants (18 atoms): 2 s on 4 vCPUs (AMD EPYC).", "Together these used 11 vCPU-hours."]}}